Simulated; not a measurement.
{"series": "Responses to fields and strains: GaN with n In on cation sites, in a cell of 48 formula units, as a film at -1% strain", "what_changes": "the number n", "about": "These values are gathered from the members' own records, and the series may have further members that aren't given here. A pair of members is compared in the methods that have both. The methods disagree on it if two put it in opposite orders, each by more than any stated margin, and it's otherwise too close to tell if one is within that margin. Signs are counted likewise. A percentage is null where the mean size is within the margin. Agreement between methods doesn't show that they're right.", "quantities": [{"quantity": "the wurtzite phase's static permittivity along c", "methods_and_checks": ["DFT, for one domain at 0 K, from structures that the learned potential PET-MAD proposed. Each functional has its own relaxations. Against measurements, the static permittivity of stress-free cells in r²SCAN+rVV10 had errors of +0 to +1% (2 values) in GaN."], "members": [{"member": "n = 0 (Ga48N48)", "r²SCAN+rVV10": 10.42, "r²SCAN": 10.52, "PBEsol": 11.04, "LDA": 10.57}, {"member": "n = 4 (Ga44In4N48)", "r²SCAN+rVV10": 10.74, "r²SCAN": 10.84, "PBEsol": 11.42, "LDA": 10.91}, {"member": "n = 8 (Ga40In8N48)", "r²SCAN+rVV10": 11.05, "r²SCAN": 11.16, "PBEsol": 11.79, "LDA": 11.25}, {"member": "n = 16 (Ga32In16N48)", "r²SCAN+rVV10": 11.68, "r²SCAN": 11.8, "PBEsol": 12.59, "LDA": 11.96}], "agreement": {"margin": 0.05, "all methods": {"on_each_member's_sign": {"agree": 4, "disagree": 0}, "on_each_pair's_order": {"agree": 6, "disagree": 0}}, "r²SCAN against r²SCAN+rVV10": {"on_each_member's_sign": {"agree": 4, "disagree": 0}, "on_each_pair's_order": {"agree": 6, "disagree": 0}, "mean_difference": 0.107, "mean_absolute_difference_as_percent_of_the_mean_size": 1.0, "mean_absolute_difference_in_changes_between_members_as_percent_of_their_mean_size": 1.7}, "PBEsol against r²SCAN+rVV10": {"on_each_member's_sign": {"agree": 4, "disagree": 0}, "on_each_pair's_order": {"agree": 6, "disagree": 0}, "mean_difference": 0.737, "mean_absolute_difference_as_percent_of_the_mean_size": 6.7, "mean_absolute_difference_in_changes_between_members_as_percent_of_their_mean_size": 22.7}, "LDA against r²SCAN+rVV10": {"on_each_member's_sign": {"agree": 4, "disagree": 0}, "on_each_pair's_order": {"agree": 6, "disagree": 0}, "mean_difference": 0.2, "mean_absolute_difference_as_percent_of_the_mean_size": 1.8, "mean_absolute_difference_in_changes_between_members_as_percent_of_their_mean_size": 10.3}}}, {"quantity": "the wurtzite phase's e33, in C/m²", "methods_and_checks": ["DFT, for one domain at 0 K, from structures that the learned potential PET-MAD proposed. Each functional has its own relaxations. This quantity wasn't checked against measurements in GaN."], "members": [{"member": "n = 0 (Ga48N48)", "r²SCAN+rVV10": 0.69, "r²SCAN": 0.62, "PBEsol": 0.65, "LDA": 0.71}, {"member": "n = 4 (Ga44In4N48)", "r²SCAN+rVV10": 0.73, "r²SCAN": 0.67, "PBEsol": 0.68, "LDA": 0.75}, {"member": "n = 8 (Ga40In8N48)", "r²SCAN+rVV10": 0.78, "r²SCAN": 0.71, "PBEsol": 0.72, "LDA": 0.79}, {"member": "n = 16 (Ga32In16N48)", "r²SCAN+rVV10": 0.85, "r²SCAN": 0.78, "PBEsol": 0.79, "LDA": 0.86}], "agreement": {"margin": 0.015, "all methods": {"on_each_member's_sign": {"agree": 4, "disagree": 0}, "on_each_pair's_order": {"agree": 6, "disagree": 0}}, "r²SCAN against r²SCAN+rVV10": {"on_each_member's_sign": {"agree": 4, "disagree": 0}, "on_each_pair's_order": {"agree": 6, "disagree": 0}, "mean_difference": -0.0675, "mean_absolute_difference_as_percent_of_the_mean_size": 8.9, "mean_absolute_difference_in_changes_between_members_as_percent_of_their_mean_size": 5.7}, "PBEsol against r²SCAN+rVV10": {"on_each_member's_sign": {"agree": 4, "disagree": 0}, "on_each_pair's_order": {"agree": 6, "disagree": 0}, "mean_difference": -0.0525, "mean_absolute_difference_as_percent_of_the_mean_size": 6.9, "mean_absolute_difference_in_changes_between_members_as_percent_of_their_mean_size": 13.2}, "LDA against r²SCAN+rVV10": {"on_each_member's_sign": {"agree": 4, "disagree": 0}, "on_each_pair's_order": {"agree": 6, "disagree": 0}, "mean_difference": 0.015, "mean_absolute_difference_as_percent_of_the_mean_size": 2.0, "mean_absolute_difference_in_changes_between_members_as_percent_of_their_mean_size": 7.5}}}, {"quantity": "the wurtzite phase's d33 with its plane clamped, in pm/V", "methods_and_checks": ["DFT, for one domain at 0 K, from structures that the learned potential PET-MAD proposed. Each functional has its own relaxations. This quantity wasn't checked against measurements in GaN."], "members": [{"member": "n = 0 (Ga48N48)", "r²SCAN+rVV10": 1.62, "r²SCAN": 1.48, "PBEsol": 1.61, "LDA": 1.65}, {"member": "n = 4 (Ga44In4N48)", "r²SCAN+rVV10": 1.82, "r²SCAN": 1.68, "PBEsol": 1.79, "LDA": 1.83}, {"member": "n = 8 (Ga40In8N48)", "r²SCAN+rVV10": 2.03, "r²SCAN": 1.88, "PBEsol": 1.98, "LDA": 2.02}, {"member": "n = 16 (Ga32In16N48)", "r²SCAN+rVV10": 2.45, "r²SCAN": 2.28, "PBEsol": 2.38, "LDA": 2.41}], "agreement": {"margin": 0.05, "all methods": {"on_each_member's_sign": {"agree": 4, "disagree": 0}, "on_each_pair's_order": {"agree": 6, "disagree": 0}}, "r²SCAN against r²SCAN+rVV10": {"on_each_member's_sign": {"agree": 4, "disagree": 0}, "on_each_pair's_order": {"agree": 6, "disagree": 0}, "mean_difference": -0.15, "mean_absolute_difference_as_percent_of_the_mean_size": 7.6, "mean_absolute_difference_in_changes_between_members_as_percent_of_their_mean_size": 3.7}, "PBEsol against r²SCAN+rVV10": {"on_each_member's_sign": {"agree": 4, "disagree": 0}, "on_each_pair's_order": {"agree": 6, "disagree": 0}, "mean_difference": -0.04, "mean_absolute_difference_as_percent_of_the_mean_size": 2.0, "mean_absolute_difference_in_changes_between_members_as_percent_of_their_mean_size": 7.4}, "LDA against r²SCAN+rVV10": {"on_each_member's_sign": {"agree": 4, "disagree": 0}, "on_each_pair's_order": {"agree": 6, "disagree": 0}, "mean_difference": -0.0025, "mean_absolute_difference_as_percent_of_the_mean_size": 1.1, "mean_absolute_difference_in_changes_between_members_as_percent_of_their_mean_size": 8.5}}}, {"quantity": "the wurtzite phase's thickness coupling kt², in %", "methods_and_checks": ["DFT, for one domain at 0 K, from structures that the learned potential PET-MAD proposed. Each functional has its own relaxations. This quantity wasn't checked against measurements in GaN."], "members": [{"member": "n = 0 (Ga48N48)", "r²SCAN+rVV10": 1.2, "r²SCAN": 1.0, "PBEsol": 1.0, "LDA": 1.2}, {"member": "n = 4 (Ga44In4N48)", "r²SCAN+rVV10": 1.4, "r²SCAN": 1.2, "PBEsol": 1.2, "LDA": 1.4}, {"member": "n = 8 (Ga40In8N48)", "r²SCAN+rVV10": 1.6, "r²SCAN": 1.3, "PBEsol": 1.3, "LDA": 1.6}, {"member": "n = 16 (Ga32In16N48)", "r²SCAN+rVV10": 2.0, "r²SCAN": 1.7, "PBEsol": 1.7, "LDA": 1.9}], "agreement": {"margin": 0.15, "all methods": {"on_each_member's_sign": {"agree": 4, "disagree": 0}, "on_each_pair's_order": {"agree": 5, "disagree": 0, "too_close_to_tell": 1}}, "r²SCAN against r²SCAN+rVV10": {"on_each_member's_sign": {"agree": 4, "disagree": 0}, "on_each_pair's_order": {"agree": 5, "disagree": 0, "too_close_to_tell": 1}, "mean_difference": -0.25, "mean_absolute_difference_as_percent_of_the_mean_size": 16.1, "mean_absolute_difference_in_changes_between_members_as_percent_of_their_mean_size": 15.4}, "PBEsol against r²SCAN+rVV10": {"on_each_member's_sign": {"agree": 4, "disagree": 0}, "on_each_pair's_order": {"agree": 5, "disagree": 0, "too_close_to_tell": 1}, "mean_difference": -0.25, "mean_absolute_difference_as_percent_of_the_mean_size": 16.1, "mean_absolute_difference_in_changes_between_members_as_percent_of_their_mean_size": 15.4}, "LDA against r²SCAN+rVV10": {"on_each_member's_sign": {"agree": 4, "disagree": 0}, "on_each_pair's_order": {"agree": 6, "disagree": 0}, "mean_difference": -0.025, "mean_absolute_difference_as_percent_of_the_mean_size": 1.6, "mean_absolute_difference_in_changes_between_members_as_percent_of_their_mean_size": 11.5}}}, {"quantity": "the wurtzite phase's C33, in GPa", "methods_and_checks": ["DFT, for one domain at 0 K, from structures that the learned potential PET-MAD proposed. Each functional has its own relaxations. Against measurements, the stiffness of stress-free cells in r²SCAN+rVV10 had errors of −2 to +5% (5 values) in GaN."], "members": [{"member": "n = 0 (Ga48N48)", "r²SCAN+rVV10": 426.0, "r²SCAN": 421.0, "PBEsol": 403.0, "LDA": 431.0}, {"member": "n = 4 (Ga44In4N48)", "r²SCAN+rVV10": 403.0, "r²SCAN": 398.0, "PBEsol": 382.0, "LDA": 409.0}, {"member": "n = 8 (Ga40In8N48)", "r²SCAN+rVV10": 383.0, "r²SCAN": 378.0, "PBEsol": 364.0, "LDA": 390.0}, {"member": "n = 16 (Ga32In16N48)", "r²SCAN+rVV10": 348.0, "r²SCAN": 343.0, "PBEsol": 331.0, "LDA": 355.0}], "agreement": {"margin": 1.5, "all methods": {"on_each_member's_sign": {"agree": 4, "disagree": 0}, "on_each_pair's_order": {"agree": 6, "disagree": 0}}, "r²SCAN against r²SCAN+rVV10": {"on_each_member's_sign": {"agree": 4, "disagree": 0}, "on_each_pair's_order": {"agree": 6, "disagree": 0}, "mean_difference": -5.0, "mean_absolute_difference_as_percent_of_the_mean_size": 1.3, "mean_absolute_difference_in_changes_between_members_as_percent_of_their_mean_size": 0.0}, "PBEsol against r²SCAN+rVV10": {"on_each_member's_sign": {"agree": 4, "disagree": 0}, "on_each_pair's_order": {"agree": 6, "disagree": 0}, "mean_difference": -20.0, "mean_absolute_difference_as_percent_of_the_mean_size": 5.1, "mean_absolute_difference_in_changes_between_members_as_percent_of_their_mean_size": 7.9}, "LDA against r²SCAN+rVV10": {"on_each_member's_sign": {"agree": 4, "disagree": 0}, "on_each_pair's_order": {"agree": 6, "disagree": 0}, "mean_difference": 6.25, "mean_absolute_difference_as_percent_of_the_mean_size": 1.6, "mean_absolute_difference_in_changes_between_members_as_percent_of_their_mean_size": 2.8}}}]}